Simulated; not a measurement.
{"formula": "Sc4CI2Br3", "space_group": "C2/m", "property": "relaxed structure and formation energy", "method": {"name": "r²SCAN+rVV10", "program": "dft"}, "notes": ["The values with spin–orbit coupling rest on a further run, with no atom moved. All the others leave it out.", "The hull is built from a list of measured and predicted phases of these elements, in the same method. Most of those were relaxed by a learned potential and then loosely by DFT, which in a few left the potential's cell as it was.", "In our tests the cohesive energies of 22 transition metals missed by 0.4 eV per atom on average, and a compound carries its elements' errors in proportion.", "The states at the Fermi level are averaged over about 0.1 eV.", "A label such as Sc1 counts that element's sites, in the structure's order.", "Our list of phases has no other structure of this formula, so none was compared."], "structure": {"cell": {"a": 17.649, "b": 3.667, "c": 7.676, "beta": 101.57}, "sites": [["Sc", "4i", 0.1273, 0, 0.0652], ["Sc", "4i", 0.4997, 0, 0.194], ["C", "2a", 0, 0, 0], ["I", "4i", 0.3306, 0, 0.19], ["Br", "2c", 0, 0, 0.5], ["Br", "4i", 0.3439, 0, 0.673]], "relaxed_in": "r²SCAN+rVV10", "before_relaxation": {"source": "a calculated one from the Open Quantum Materials Database", "space_group": "C2/m", "cell": {"a": 19.367, "b": 3.692, "c": 7.761, "beta": 101.26}, "sites": [["Sc", "4i", 0.1156, 0, 0.0632], ["Sc", "4i", 0.4992, 0, 0.1932], ["C", "2a", 0, 0, 0], ["I", "4i", 0.3429, 0, 0.1825], ["Br", "2c", 0, 0, 0.5], ["Br", "4i", 0.3548, 0, 0.6778]]}}, "values": {"formation_energy_eV_per_atom": -1.449, "energy_above_hull_meV_per_atom": 16, "cohesive_energy_eV_per_atom": 4.64, "band_gap_eV": 0.0, "states_at_fermi_level_per_eV_per_atom": 0.44, "unenhanced_sommerfeld_coefficient_mJ_per_K2_per_mol_of_atoms": 1.05, "density_g_per_cm3": 4.68, "volume_Å3_per_atom": 24.33, "magnetic_order": "none", "formation_energy_with_spin_orbit_eV_per_atom": -1.442, "band_gap_with_spin_orbit_eV": 0.0, "states_at_fermi_level_with_spin_orbit_per_eV_per_atom": 0.44, "dimensions_of_bonding": 3, "is_polar": false, "nearest_neighbours_Å": {"Sc–C": 2.2, "Sc–Br": 2.69, "Sc–I": 2.89}, "neighbours": {"Sc1": "1 C at 2.20 Å, 2 Br at 2.69 Å, 3 I (2 at 2.89 and 1 at 3.52 Å) and 4 Sc (2 at 3.21 and 2 at 3.25 Å) [ScCBr₂I₃ octahedron, uneven bonds, angles 77 to 104°]", "Sc2": "2 C at 2.36 Å (102° apart), 3 Br (1 at 2.74 and 2 at 2.98 Å), 1 I at 2.98 Å and 5 Sc (1 at 2.98, 2 at 3.21 and 2 at 3.25 Å) [ScC₂Br₃I octahedron, angles 76 to 102°]", "C": "6 Sc (2 at 2.20 and 4 at 2.36 Å)", "I": "4 Sc (2 at 2.89, 1 at 2.98 and 1 at 3.52 Å)", "Br1": "4 Sc at 2.98 Å", "Br2": "3 Sc (2 at 2.69 and 1 at 2.74 Å)"}, "lowest_mixture_of_other_formulas": [{"formula": "Sc6C2Br7", "space_group": "C2/m", "share_of_atoms": 0.583, "formation_energy_eV_per_atom": -1.608, "structure_is_by_analogy": true}, {"formula": "Sc7CI12", "space_group": "R3", "share_of_atoms": 0.333, "formation_energy_eV_per_atom": -1.309, "structure_is_from": "the Materials Project"}, {"formula": "Sc4CBr5", "space_group": "C2/m", "share_of_atoms": 0.056, "formation_energy_eV_per_atom": -1.624, "structure_is_from": "OQMD"}, {"formula": "Sc", "share_of_atoms": 0.028}], "energy_above_that_mixture_meV_per_atom": 16}, "notes_on_the_results": {"notes": ["DFT reaches this structure both by itself and after a learned potential has taken the relaxation's first steps. No distortion of lower symmetry was looked for, except any that an order of spins or orbitals brings, so the crystal may be unstable against one.", "Through its 1 C, 3 I and 2 Br, Sc1 shares edges with 8 Sc, and corners with 2 Sc (Sc–C/I–Sc 165 to 180°). Through its 2 C, 1 I and 3 Br, Sc2 shares edges with 8 Sc, and corners with 5 Sc (Sc–C/Br/I–Sc 165 to 180°).", "The crystal's strongest bonds, judged by their lengths, formed layers before its relaxation, and now form a three-dimensional network. A bond that joins them, Sc–I, has shortened from 4.32 to 3.52 Å.", "The formation energy is relative to hcp Sc (ferromagnetic in r²SCAN+rVV10, unlike the real metal; the moments lower that metal by about 40 meV per Sc atom), graphite, solid I₂ and solid Br₂.", "No lower state came from starting with parallel or opposed spins. The relaxation ended with a net 0.22 μB in its cell of 10 atoms, which counts as only a trace, so the final run had no spin."], "on_the_method": {"known_error": "On compounds with a large volume per atom in our tests, it missed measured formation enthalpies by 0.06 eV per atom and volumes by 1.7% on average. Its competing phases and elements may have used any of our builds. Put on one zero, their energies agreed within 0.13 meV per atom in nine of ten, but about one magnetic run in fifty ended in another state."}}, "run_times": {"relaxation_and_ground_state": ["The learned potential PET-MAD, first guess at the structure, which DFT may not use (10 atoms): 15 s on 4 vCPUs (AMD EPYC).", "r²SCAN+rVV10 single point, 4 runs (10 atoms): from 14 s (96 k-points, light settings) to 34 s (36 k-points, spin-polarised) on 4 vCPUs (Intel Xeon), summing to 91 s.", "r²SCAN+rVV10 single point, 9 runs: from 5 s to 46 s (both of those: 10 atoms, 96 k-points, spin-polarised, light settings) on 16 vCPUs (Intel Xeon), summing to 2.2 min.", "r²SCAN+rVV10 relaxation, 5 runs (10 atoms, spin-polarised): from 12 s (80 k-points, 2 steps) to 54 s (200 k-points, 7 steps) on 16 vCPUs (Intel Xeon), summing to 2.2 min.", "r²SCAN+rVV10 single point with band energies (10 atoms, 225 k-points, bands at 282 k-points): 17 s on 16 vCPUs (Intel Xeon).", "r²SCAN+rVV10 single point with density of states (10 atoms, 96 k-points, 768-point k-mesh for the density of states): 37 s on 16 vCPUs (Intel Xeon).", "r²SCAN+rVV10+SOC single point with density of states (10 atoms, 96 k-points, 768-point k-mesh for the density of states): 41 s on 16 vCPUs (Intel Xeon).", "Together these used 1.7 vCPU-hours."]}}